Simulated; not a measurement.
{"property": "hyperfine couplings of a paramagnetic defect, as ESR and ENDOR would see them", "host": "hafnon, HfSiO₄", "formula": "HfSiO4", "defect": "P on a site of Si", "symbol": "P_Si", "charge": -2, "spin_S": "1/2", "method": "Every coupling is calculated by DFT, and not measured, in the plane-wave PAW program VASP 6.6.1 (a patched build), with the tensors as in Szász, Hornos, Marsman and Gali (Phys. Rev. B 88, 075202). Each is under its method's name: the screened hybrid HSE06; DD-PBE0, an unscreened hybrid with a share of 1/ε∞ = 0.269 of exact exchange (with ε∞ from r²SCAN in our DFT code); the meta-GGA r²SCAN; or the GGA PBEsol. With less exact exchange a trapped carrier tends to spread further. The cell has 180 sites, on r²SCAN's lattice from our DFT code, with the Γ point alone, a cutoff of 400 eV and the PAW files Hf_sv, O, P_GW and Si_GW. The starting structure and the spin came from an earlier search over sites, shapes and spins, in r²SCAN and HSE06 in our DFT code. HSE06 relaxed it at that spin, aiming at forces under 0.05 eV/Å. Each method was then made self-consistent at that one structure and spin, from HSE06's orbitals. The contact term includes VASP's perturbative term for the core's polarisation at O, which VASP finds with a GGA's potential in every method. It leaves out the frozen core's polarisation at Hf, P and Si. No quadrupole coupling is given for Hf, as the field gradient there depends too much on the PAW file or on spin–orbit coupling. The calculation is scalar-relativistic, with no spin–orbit coupling, and so has no g shift and no orbital term. It has no vibrations either. Nuclear spins, moments and abundances are from EasySpin's table, after Stone (IAEA INDC(NDS)-0658 and 0650).", "lab_check": "For nuclei other than transition-metal guests' own, the method passed its check against 73 measured couplings of 45 centres: HSE06's median error in a coupling's size was 7%, with 65 within 30%. DD-PBE0's was 7%, r²SCAN's 10% and PBEsol's 19%. HSE06's median error in 16 measured quadrupole couplings' sizes was 8%, and 58 of 71 centres had the point group of their source's model. Signs weren't checked, and many of the measured values were read from abstracts or from others' tables. Another 8 measured centres have no finished calculation.", "known_error": "In tests in HSE06 on a few centres, the largest coupling of the atom with the most spin changed by up to 7% in a cell twice as large (5 centres, in SiC, AlN, Si₃N₄ and HfO₂), by up to 3% with a higher cutoff and finer grids (9 centres), and by under 1% when relaxed further (10). In the first two of those tests, weaker couplings changed by up to 11% and 6%. All of those were at the Γ point. For five more centres in smaller cells of InGaZnO₄, In₂O₃ and ZnO, three of them at a mean-value point, the higher cutoff and finer grids changed none by over 4%. In narrower gaps the spin reaches further, and the errors are larger: for Se⁺ in Si, in PBEsol, 512 sites on a mesh changed the nearest Si's coupling by about 20%, and a weaker one by over a factor of two. Each PAW file was tested on a few small radicals or free ions, against all-electron X2C in PySCF in the same functional, with the coupling's operator by our own code. Each isotope below has VASP's error in a for the worst test with s-like spin, and for the worst with pure p or d spin, whose a comes from polarisation alone, where there was such a test. Those errors are percentages of the all-electron HSE06 value, and a positive one lies on the side away from zero. With p or d spin, much of r²SCAN's and PBEsol's difference from HSE06 in a is this error in the core's treatment, so b and the atoms' spins compare the functionals more fairly. The field gradients weren't tested in that way. Quadrupole couplings of B, Zn, Ga, Ge and In may be somewhat off. Searching 61 defects again, with three times the random moves, found a lower state at 7 of their 183 stable charges (4%).", "definitions": "Couplings are for H = S·A·I, with the state's whole spin S, and include the sign of the isotope's magnetic moment. The isotropic part a is the contact term. The axial part b is half of the dipolar principal value of largest size, so an axial tensor has a + 2b along its axis and a − b across it. At g = 2, 28.0 MHz splits a line by 1 mT. Vzz is the electric field gradient's principal value of largest size, and η is |Vxx − Vyy|/|Vzz|. In the methods other than HSE06, b and Vzz are from the principal values whose axes lie nearest to HSE06's. An atom's spin is the net spin, in electrons, of all the space that is nearer to it than to any other atom, so a vacancy's is shared among its neighbours. The parts by angular momentum are those within its PAW sphere, which misses much of a diffuse orbital and can take in some of a neighbour's. Places are in Å from the defect's middle. They and the axes are in the Cartesian frame of the primitive cell below. A small v is a vacancy.", "notes": ["In the search this charge was never the lowest, at any Fermi level in the gap, so it would be seen only out of equilibrium, as after light or irradiation."], "structure_in_HSE06": {"in_words": "One P lies 0.93 Å from a 4-fold site of Si, with 3 O at 1.66 to 1.80 Å and 1 Si at 2.44 Å.", "atoms_as_element_x_y_z_spin": ["P 0.00 0.00 0.00 0.51", "O -1.28 0.72 -0.78 0.02", "O -0.57 -0.45 1.51 0.11", "O 1.08 0.95 -1.07 0.13", "Si -0.12 -2.17 -1.10 0.04", "O -0.16 2.11 1.54 0.03", "O -0.15 -1.18 -2.45 0.01", "O 1.10 -2.62 -0.07 0.00", "O -1.39 -2.52 -0.10 0.02", "Hf -0.11 0.91 -2.77 0.01"]}, "spin_on_all_atoms_by_element": {"HSE06": {"Hf": 0.05, "O": 0.39, "P": 0.51, "Si": 0.05}, "DD-PBE0": {"Hf": 0.05, "O": 0.39, "P": 0.52, "Si": 0.05}, "r²SCAN": {"Hf": 0.07, "O": 0.38, "P": 0.51, "Si": 0.04}, "PBEsol": {"Hf": 0.09, "O": 0.4, "P": 0.46, "Si": 0.05}}, "isotopes": {"³¹P": {"I": "1/2", "γ/2π_MHz/T": 17.251, "natural_abundance_percent": 100.0, "tests_on_radicals": {"with s-like spin": {"all_electron_a_in_HSE06_MHz": 1159, "VASP's_error_percent": {"HSE06": 2, "r²SCAN": -4, "PBEsol": 3}}, "with pure p spin": {"all_electron_a_in_HSE06_MHz": 131, "VASP's_error_percent": {"HSE06": 14, "r²SCAN": -21, "PBEsol": 31}}, "VASP's_error_in_b_in_HSE06_percent": -1}}, "¹⁷O": {"I": "5/2", "γ/2π_MHz/T": -5.774, "Q_barn": -0.0256, "natural_abundance_percent": 0.038, "tests_on_radicals": {"with s-like spin": {"all_electron_a_in_HSE06_MHz": -275, "VASP's_error_percent": {"HSE06": 3, "r²SCAN": 15, "PBEsol": 6}}, "with pure p spin": {"all_electron_a_in_HSE06_MHz": -58.8, "VASP's_error_percent": {"HSE06": 5, "r²SCAN": 69, "PBEsol": 19}}, "VASP's_error_in_b_in_HSE06_percent": 2}}, "²⁹Si": {"I": "1/2", "γ/2π_MHz/T": -8.465, "natural_abundance_percent": 4.6832, "tests_on_radicals": {"with s-like spin": {"all_electron_a_in_HSE06_MHz": -416, "VASP's_error_percent": {"HSE06": 1, "r²SCAN": -5, "PBEsol": 2}}, "with pure p spin": {"all_electron_a_in_HSE06_MHz": -145, "VASP's_error_percent": {"HSE06": 3, "r²SCAN": -15, "PBEsol": 8}}, "VASP's_error_in_b_in_HSE06_percent": -1}}, "¹⁷⁷Hf": {"I": "7/2", "γ/2π_MHz/T": 1.728, "Q_barn": 3.37, "natural_abundance_percent": 18.6, "tests_on_radicals": {"with pure d spin": "none", "with s-like spin": {"all_electron_a_in_HSE06_MHz": 511, "VASP's_error_percent": {"HSE06": 10, "r²SCAN": 10, "PBEsol": 12}}, "VASP's_error_in_b_in_HSE06_percent": -7}}}, "about_the_shells": "No symmetry was imposed on the runs. The approximate point group has those of the crystal's operations that keep the nearby atoms within 0.07 Å (0.2 Å in a flexible network, if its bonds match), and the main spins and their couplings within 15%, in HSE06 or on a mesh if one was run. Spins and tensors are averaged over it, since the supercell and its k-point often have less symmetry than the defect. Where they split like nuclei by more than that, the group found is too low. A shell is the nuclei of one element that lie about as far from the defect's middle and whose principal values match within about 5% of the largest, by symmetry or by chance. Its values are their mean, and its place, neighbours and axis are those of one of them. Only the defect's own atoms, those with the most spin and the most strongly coupled are given, and none that lies nearly as close to the defect's image in the next cell. The values are for one frozen structure, whose spin can be gathered on fewer atoms than ESR finds. A real centre that hops or tunnels between like distortions shows their average, and one on another of the host's sites may differ.", "approximate_point_group": "C1", "shells": [{"nucleus": "³¹P", "count": 1, "role": "the defect's own and the one with the most spin in HSE06", "place_Å": "0.00 0.00 0.00", "neighbours": "3 O at 1.66 to 1.80 Å and 1 Si at 2.44 Å", "spin_on_each_atom": {"HSE06": 0.512, "DD-PBE0": 0.515, "r²SCAN": 0.505, "PBEsol": 0.462}, "spin_in_its_sphere_in_HSE06": {"s": 0.088, "p": 0.253, "d": 0.027}, "isotropic_a_MHz": {"HSE06": 1876, "DD-PBE0": 1891, "r²SCAN": 1908, "PBEsol": 1660}, "axial_b_MHz": {"HSE06": 188, "DD-PBE0": 189, "r²SCAN": 183, "PBEsol": 167}, "principal_values_in_HSE06_MHz": [2252, 1702, 1674], "axis_of_b_in_HSE06": "0.61 0.57 0.54"}, {"nucleus": "¹⁷O", "count": 1, "place_Å": "1.08 0.95 -1.07", "from_the_nearest_atom_with_the_most_spin_Å": 1.8, "neighbours": "1 P at 1.80 Å and 2 Hf at 2.03 to 2.08 Å", "spin_on_each_atom": {"HSE06": 0.126, "DD-PBE0": 0.127, "r²SCAN": 0.124, "PBEsol": 0.118}, "spin_in_its_sphere_in_HSE06": {"s": 0.013, "p": 0.088}, "isotropic_a_MHz": {"HSE06": -120, "DD-PBE0": -121, "r²SCAN": -124, "PBEsol": -105}, "core's_part_of_a_in_HSE06_MHz": 13.9, "axial_b_MHz": {"HSE06": -19.0, "DD-PBE0": -19.2, "r²SCAN": -19.0, "PBEsol": -16.7}, "principal_values_in_HSE06_MHz": [-158, -101, -100], "axis_of_b_in_HSE06": "-0.27 -0.25 0.93", "quadrupole_coupling_eQVzz/h_MHz": {"HSE06": -2.97, "DD-PBE0": -2.97, "r²SCAN": -2.94, "PBEsol": -2.78}, "η_in_HSE06": 0.96}, {"nucleus": "¹⁷O", "count": 1, "place_Å": "-0.57 -0.45 1.51", "from_the_nearest_atom_with_the_most_spin_Å": 1.68, "neighbours": "1 P at 1.68 Å and 2 Hf at 2.09 to 2.19 Å", "spin_on_each_atom": {"HSE06": 0.112, "DD-PBE0": 0.113, "r²SCAN": 0.11, "PBEsol": 0.103}, "spin_in_its_sphere_in_HSE06": {"s": 0.007, "p": 0.076}, "isotropic_a_MHz": {"HSE06": -59.1, "DD-PBE0": -60.1, "r²SCAN": -64.2, "PBEsol": -47.0}, "core's_part_of_a_in_HSE06_MHz": 13.2, "axial_b_MHz": {"HSE06": -17.6, "DD-PBE0": -17.8, "r²SCAN": -17.4, "PBEsol": -15.0}, "principal_values_in_HSE06_MHz": [-94.4, -42.1, -40.9], "axis_of_b_in_HSE06": "0.77 0.47 -0.43", "quadrupole_coupling_eQVzz/h_MHz": {"HSE06": -3.1, "DD-PBE0": -3.11, "r²SCAN": -3.01, "PBEsol": -2.82}, "η_in_HSE06": 0.59}, {"nucleus": "²⁹Si", "count": 1, "place_Å": "-0.12 -2.17 -1.10", "from_the_nearest_atom_with_the_most_spin_Å": 2.44, "neighbours": "4 O at 1.66 to 1.75 Å and 1 P at 2.44 Å", "spin_on_each_atom": {"HSE06": 0.04, "DD-PBE0": 0.04, "r²SCAN": 0.038, "PBEsol": 0.039}, "spin_in_its_sphere_in_HSE06": {"s": 0.005, "p": 0.012, "d": 0.006}, "isotropic_a_MHz": {"HSE06": -47.3, "DD-PBE0": -47.0, "r²SCAN": -48.5, "PBEsol": -50.3}, "axial_b_MHz": {"HSE06": -5.07, "DD-PBE0": -5.08, "r²SCAN": -4.9, "PBEsol": -4.91}, "principal_values_in_HSE06_MHz": [-57.4, -42.3, -42.1], "axis_of_b_in_HSE06": "-0.05 0.90 0.43"}, {"nucleus": "¹⁷O", "count": 1, "place_Å": "-0.16 2.11 1.54", "from_the_nearest_atom_with_the_most_spin_Å": 2.62, "neighbours": "2 Hf at 1.93 to 2.01 Å", "spin_on_each_atom": {"HSE06": 0.033, "DD-PBE0": 0.033, "r²SCAN": 0.032, "PBEsol": 0.034}, "spin_in_its_sphere_in_HSE06": {"s": 0.003, "p": 0.013}, "isotropic_a_MHz": {"HSE06": -31.2, "DD-PBE0": -31.5, "r²SCAN": -33.2, "PBEsol": -28.9}, "core's_part_of_a_in_HSE06_MHz": 1.74, "axial_b_MHz": {"HSE06": -3.07, "DD-PBE0": -3.11, "r²SCAN": -3.07, "PBEsol": -3.11}, "principal_values_in_HSE06_MHz": [-37.4, -28.3, -28.0], "axis_of_b_in_HSE06": "-0.35 0.76 0.56", "quadrupole_coupling_eQVzz/h_MHz": {"HSE06": 1.36, "DD-PBE0": 1.38, "r²SCAN": 1.39, "PBEsol": 1.22}, "η_in_HSE06": 0.33}, {"nucleus": "¹⁷O", "count": 1, "place_Å": "-0.15 -1.18 -2.45", "from_the_nearest_atom_with_the_most_spin_Å": 2.72, "neighbours": "1 Si at 1.67 Å and 2 Hf at 2.10 to 2.12 Å", "spin_on_each_atom": {"HSE06": 0.014, "DD-PBE0": 0.014, "r²SCAN": 0.013, "PBEsol": 0.014}, "spin_in_its_sphere_in_HSE06": {"s": 0.002, "p": 0.008}, "isotropic_a_MHz": {"HSE06": -17.5, "DD-PBE0": -17.5, "r²SCAN": -17.1, "PBEsol": -16.9}, "core's_part_of_a_in_HSE06_MHz": 1.12, "axial_b_MHz": {"HSE06": -1.98, "DD-PBE0": -1.99, "r²SCAN": -1.87, "PBEsol": -1.92}, "principal_values_in_HSE06_MHz": [-21.4, -15.6, -15.4], "axis_of_b_in_HSE06": "0.03 0.10 0.99", "quadrupole_coupling_eQVzz/h_MHz": {"HSE06": -2.35, "DD-PBE0": -2.36, "r²SCAN": -2.19, "PBEsol": -2.12}, "η_in_HSE06": 0.44}, {"nucleus": "¹⁷O", "count": 1, "place_Å": "-1.39 -2.52 -0.10", "from_the_nearest_atom_with_the_most_spin_Å": 2.88, "neighbours": "1 Si at 1.66 Å and 2 Hf at 2.06 to 2.30 Å", "spin_on_each_atom": {"HSE06": 0.016, "DD-PBE0": 0.016, "r²SCAN": 0.016, "PBEsol": 0.017}, "spin_in_its_sphere_in_HSE06": {"s": 0.001, "p": 0.008}, "isotropic_a_MHz": {"HSE06": -13.7, "DD-PBE0": -13.7, "r²SCAN": -14.6, "PBEsol": -14.5}, "core's_part_of_a_in_HSE06_MHz": 1.22, "axial_b_MHz": {"HSE06": -2.0, "DD-PBE0": -2.02, "r²SCAN": -1.91, "PBEsol": -1.85}, "principal_values_in_HSE06_MHz": [-17.7, -11.8, -11.6], "axis_of_b_in_HSE06": "0.55 0.81 -0.20", "quadrupole_coupling_eQVzz/h_MHz": {"HSE06": 3.24, "DD-PBE0": 3.24, "r²SCAN": 3.0, "PBEsol": 2.88}, "η_in_HSE06": 0.82}, {"nucleus": "¹⁷⁷Hf", "count": 1, "place_Å": "3.10 0.88 -1.26", "from_the_nearest_atom_with_the_most_spin_Å": 3.47, "neighbours": "8 O at 2.03 to 2.29 Å", "spin_on_each_atom": {"HSE06": 0.004, "DD-PBE0": 0.004, "r²SCAN": 0.005, "PBEsol": 0.008}, "spin_in_its_sphere_in_HSE06": {"d": 0.005}, "isotropic_a_MHz": {"HSE06": -4.65, "DD-PBE0": -4.65, "r²SCAN": -5.66, "PBEsol": -3.81}, "axial_b_MHz": {"HSE06": -0.21, "DD-PBE0": -0.2, "r²SCAN": -0.21, "PBEsol": -0.33}, "principal_values_in_HSE06_MHz": [-5.07, -4.57, -4.3], "axis_of_b_in_HSE06": "0.22 0.97 0.13"}], "agreement_between_methods": {"about": "Each is against HSE06. The overlap is 1 − Σ|s − s′|/Σ(|s| + |s′|) over all atoms, and is 1 where their spins are the same. The counts and the mean are over the shells above that have a principal value of 5 MHz or more in HSE06, and the mean is of the changes' sizes, in the principal value whose axis lies nearest to that of HSE06's largest. DD-PBE0 has nearly HSE06's share of exact exchange in this host, so their agreement is little test.", "DD-PBE0": {"overlap_of_the_atoms'_spins": 1.0, "shells_with_the_same_sign_of_a": "8 of 8", "same_strongest_shell": true, "mean_change_in_the_largest_principal_value_percent": 1}, "r²SCAN": {"overlap_of_the_atoms'_spins": 0.98, "shells_with_the_same_sign_of_a": "8 of 8", "same_strongest_shell": true, "mean_change_in_the_largest_principal_value_percent": 5}, "PBEsol": {"overlap_of_the_atoms'_spins": 0.93, "shells_with_the_same_sign_of_a": "8 of 8", "same_strongest_shell": true, "mean_change_in_the_largest_principal_value_percent": 9}}, "host_crystal": {"space_group": "I4_1/amd", "primitive_cell_Å": ["3.2906 3.2906 2.9854", "-3.2906 -3.2906 2.9854", "3.2906 -3.2906 -2.9854"], "supercell_matrix": [[3, 1, 1], [-1, 0, 2], [-2, -3, -2]], "nearest_image_Å": 13.7}, "run_times": ["a rough start in PBEsol or PBEsol+U, an HSE06 relaxation, and the couplings in HSE06 and then in the three other methods, in VASP (180 atoms): 13,307 s on 16 vCPUs (AMD EPYC)."]}